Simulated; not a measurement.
{"formula": "Ce2O3", "space_group": "Ia-3", "property": "relaxed structure and formation energy", "method": {"name": "r²SCAN+U (U = 1 eV on Ce)", "program": "dft", "known_error": "On oxides and halides of Ce and uranium in our tests, it missed measured formation enthalpies by 0.04 eV per atom on average."}, "notes": ["A learned potential took the relaxation's first steps, and DFT finished it. No distortion of lower symmetry was looked for, except any that an order of spins or orbitals brings, so the crystal may be unstable against one.", "The hull is built from a list of measured and predicted phases of these elements, in the same method. Most of those were relaxed by a learned potential and then loosely by DFT, which in a few left the potential's cell as it was.", "The energies of the metals with a U, and of O₂, F₂ and Cl₂, each have a shift that is fitted to measured formation enthalpies.", "A label such as Ce1 counts that element's sites, in the structure's order.", "The formation energy is relative to Ce's fitted energy and O₂'s fitted energy.", "In our tests on UO₂, CeO₂ and CeF₃, the gap in r²SCAN+U was about 1 to 3 eV too narrow (against the measured gaps in Chen and Kaltsoyannis, J. Phys. Chem. C 126, 11426, 2022; Lukens et al., Chemical Science, 2023; and Itoh et al., Journal of Luminescence, 2009).", "r²SCAN+U can choose the wrong magnetic order, or give one to a crystal that really has none."], "caution": "Some of these results are doubtful; see the notes after them.", "structure": {"cell": {"a": 11.23}, "sites": [["Ce", "8a", 0, 0, 0], ["Ce", "24d", 0.279, 0, 0.25], ["O", "48e", 0.101, 0.1394, 0.6292]], "relaxed_in": "r²SCAN+U (U = 1 eV on Ce)", "before_relaxation": {"source": "a calculated one from the Materials Project", "space_group": "Ia-3", "cell": {"a": 11.191}, "sites": [["Ce", "8a", 0, 0, 0], ["Ce", "24d", 0.2777, 0, 0.25], ["O", "48e", 0.1014, 0.1395, 0.6288]]}}, "values": {"formation_energy_eV_per_atom": -3.795, "energy_above_hull_meV_per_atom": 0, "band_gap_eV": 0.77, "gap_is_direct": false, "least_direct_gap_eV": 0.79, "density_g_per_cm3": 6.16, "volume_Å3_per_atom": 17.7, "magnetic_order": "ferromagnetic", "kind_of_order_is_decided_in_this_method": false, "net_moment_μB_per_formula_unit": 2.0, "dimensions_of_bonding": 3, "is_polar": false, "nearest_neighbours_Å": {"Ce–O": 2.38}, "neighbours": {"Ce1": "6 O at 2.42 Å [CeO₆ octahedron, angles 79 to 101°]", "Ce2": "6 O (2 at 2.38, 2 at 2.40 and 2 at 2.47 Å)", "O": "4 Ce at 2.38 to 2.47 Å"}, "shortest_distances_of_other_pairs_Å": {"Ce–Ce": 3.75}, "lowest_mixture_of_other_formulas": [{"formula": "Ce7O12", "space_group": "R-3", "share_of_atoms": 0.76, "formation_energy_eV_per_atom": -3.819, "structure_is_from": "the Materials Project"}, {"formula": "CeO", "space_group": "Fm-3m", "share_of_atoms": 0.24, "formation_energy_eV_per_atom": -3.167, "structure_is_from": "the Materials Project"}], "energy_above_that_mixture_meV_per_atom": -132}, "measured": ["Measured on Ce2O3 (P-3m1): band gap 2.4 eV.", "Measured on Ce2O3 (P-3m1): band gap 2.4 eV (optical measurement).", "Measured: density 6.2 g/cm³ (cubic, 298 K).", "Measured on Ce2O3 (La2O3 type, P-3m1): formation enthalpy -1820 kJ/mol, or -3.773 eV/atom (298 K).", "Measured on Ce2O3 (hexagonal, P-3m1): formation enthalpy -429.31 kcal/mol (298.15 K, oxygen bomb calorimetry).", "Measured on Ce2O3 (P-3m1): formation enthalpy -1796.2 kJ/mol (298 K).", "Measured on Ce2O3 (P-3m1): optical gap 2.4 eV (at an unstated temperature, on a single crystal).", "Measured on Ce2O3 (P321): volume 15.80 Å³/atom (diffraction)."], "notes_on_the_results": {"notes": ["The lowest orders that were compared lie within 1 meV per magnetic atom of each other, so in this method the crystal would order only below about 10 K, if at all, unless other pairs of spins couple more strongly.", "Through its 6 O, each Ce shares edges with 6 Ce, and corners with 6 Ce (Ce–O–Ce 123 to 124°).", "By learned potentials' estimate, a mixture with Ce₁₆O₂₇ (from the Materials Project, space group P1), which is not calculated here, lies about 10 meV per atom below the lowest calculated mixture of competing phases. Such an estimate is often off by about 10 meV per atom. The estimate rests on a structure that a learned potential relaxed, and DFT didn't.", "Another structure of this formula, one from the Materials Project in space group C2/m, lies 23 meV per atom above the crystal.", "The relaxed crystal is itself among the listed phases, one from the Materials Project, and the Materials Project or the COD lists a sample in its space group.", "The magnetic order is undecided, since the lowest states are too close to rank with confidence.", "Occupations of the f shells' natural orbitals, out of 1 for each spin, with U = 1 eV on Ce: Ce1, majority 0.98, 0.05, 0.03 × 2, 0.01 × 3 and minority 0.04, 0.02 × 2, 0.01 × 3, 0.00; Ce2, majority 0.98, 0.04, 0.03, 0.02, 0.01 × 3 and minority 0.03, 0.02 × 2, 0.01 × 3, 0.00.", "The electrons with a U may settle in several states, and the search for others didn't end, so a lower one may have been missed. The moment on Ce is the spin alone, without the orbital moment, which opposes the spin and is usually larger.", "The band gap is indirect, from a point near k = (0.5, 0.06, 0.22) to Γ. Both edges of the gap belong to the majority spin. The least direct gap within one spin lies at Γ. Here k is in the reciprocal axes of the conventional cell."]}, "run_times": {"relaxation_and_ground_state": ["The learned potential PET-MAD, first guess at the structure, which DFT may not use (40 atoms): 14 s on 4 vCPUs (AMD EPYC).", "r²SCAN+U single point, 59 runs (spin-polarised): from 79 s (40 atoms, 3×3×3 k-mesh) to 34 min (40 atoms, 4×4×4 k-mesh) on 16 vCPUs (AMD EPYC), summing to 11 h.", "r²SCAN+U single point, 3 runs (40 atoms, 4×4×4 k-mesh, spin-polarised): 17 to 35 min each on 32 vCPUs, summing to 82 min.", "r²SCAN+U single point, 2 runs (40 atoms, light settings): 83 s (3×3×3 k-mesh) and 5.9 min (2×2×2 k-mesh, spin-polarised) on 4 vCPUs (AMD EPYC).", "r²SCAN+U search for the lowest filling of the orbitals (40 atoms, 2×2×2 k-mesh, spin-polarised, light settings): 16 min on 16 vCPUs (AMD EPYC).", "r²SCAN+U relaxation (40 atoms, 3×3×3 k-mesh, spin-polarised, 6 steps): 24 min on 16 vCPUs (AMD EPYC).", "r²SCAN+U relaxation (40 atoms, 3×3×3 k-mesh, spin-polarised, 5 steps): 26 min on 32 vCPUs (AMD EPYC).", "r²SCAN+U relaxation, with its SCF unconverged (40 atoms, 3×3×3 k-mesh, spin-polarised): 10 min on 16 vCPUs (AMD EPYC).", "r²SCAN+U single point, with its SCF unconverged (40 atoms, 4×4×4 k-mesh, spin-polarised): 35 min on 16 vCPUs (AMD EPYC).", "r²SCAN+U search for the lowest filling of the orbitals, with its SCF unconverged (40 atoms, 2×2×2 k-mesh, spin-polarised, light settings): 8.2 min on 4 vCPUs (AMD EPYC).", "r²SCAN+U single point with band energies, 2 runs (40 atoms, 4×4×4 k-mesh, spin-polarised): 1.8 min (bands at 22 k-points) and 1.9 min (bands at 16 k-points) on 16 vCPUs (AMD EPYC).", "Together these used 261 vCPU-hours."]}}